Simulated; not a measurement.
{"formula": "Li2SiO3", "space_group": "Cmc2_1", "property": "the band gap in the modified Becke–Johnson potential, a semilocal stand-in for a hybrid", "method": {"name": "the mBJ potential, starting from the crystal as relaxed in r²SCAN", "program": "VASP 6.6.1", "run_in": "mBJ", "in_general": "Tran and Blaha's potential (2009) is made for gaps. It is self-consistent on the ground state's structure and magnetic order, without spin–orbit coupling. In our tests against measured gaps, it erred by 0.2 eV without bias for 29 common s–p semiconductors, where r²SCAN was 0.55 too low. mBJ averaged 0.7 too low for wide-gap insulators, 0.4 for empty d shells and 1.3 for copper(I). Open d shells can be far off. VASP gives the potential and its levels, and our own scripts find the band edges.", "caveats": ["The authors of mBJ fitted its two parameters to the measured band gaps of 23 solids, and this crystal may have been among them."]}, "structure": {"cell": {"a": 9.354, "b": 5.364, "c": 4.665}, "sites": [["Li", "8b", 0.1741, 0.1562, 0], ["Si", "4a", 0, 0.3282, 0.4959], ["O", "4a", 0, 0.3844, 0.8503], ["O", "8b", 0.1452, 0.1902, 0.4127]], "relaxed_in": "r²SCAN", "starting_structure": "a measured one from the Crystallography Open Database"}, "values": {"band_gap_in_mBJ_in_eV": 7.84, "excess_of_the_least_direct_gap_over_the_band_gap_in_mBJ_in_eV": 0.26}, "notes_on_the_results": {"notes": ["Band gap in mBJ, by VASP, on the structure that r²SCAN gave: 7.84 eV, indirect, from the zone-boundary point k = (0, 0, 0.5) to Γ. The least direct gap is 8.10 eV, at Γ. Here k is in the reciprocal axes of the conventional cell.", "The potential's strength c, which follows from the cell's mean of |∇ρ|/ρ, is 1.45. Becke and Johnson's own potential has c = 1.", "Band gap in r²SCAN itself, by our DFT code in the ground state: 6.07 eV, indirect, from the zone-boundary point k = (0, 0, 0.5) to Γ."]}, "run_times": {"this_calculation": ["VASP, mBJ ground state and band-edge search (12 atoms, 96 k-points): 66 s on 16 vCPUs (AMD EPYC)."]}}